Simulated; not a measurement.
{"subject": "A step of wet etching: the Si–C bond of Si(OH)₃–CH₃, attacked in water by water, with no further water molecules", "context": "The cluster is a free molecule that stands for one site of a low-k organosilicate, with no lattice to hold it. The etchant is met in rinses and every aqueous bath. Clusters and etchants are crossed systematically, so this needn't be a workable etch, and one step's rate isn't a film's etch rate.", "cluster_smiles": "O[Si:1](O)(O)[CH3:2]", "etchant_smiles": "[OH2:3]", "numbered_atoms": "1 is the centre, 2 leaves it, and 3 or an atom like it attacks. Protons on N, O, S and halogens are free to move, so the names are of the starting forms.", "total_charge": 0, "method": {"search": "A learned potential (OrbMol-v2), with a correction for the solvent that we fitted to DFT, searched at random for the complexes, intermediates and saddles, with protons passing directly or by way of the other molecules. It kept only paths on which the named etchant breaks the named bond, though a water may bind the centre too, and which leave the cluster's other bonds whole. So an attack by another of the molecules, on another bond or on a capping group may be faster. Most of that search ran on a quicker network that we taught to copy the potential, which then refined the lowest. All structures are closed shells, so no path by way of radicals, or of the solid's own electrons and holes, was searched.", "structures_and_vibrations": "B3LYP-D4 in PySCF, in a C-PCM continuum of water with SMD's radii (but at least 2 Å for metals), then converged the lowest candidates, followed each saddle downhill to both its ends by relaxations in short steps, and gave the vibrations, by differences of its forces. Its basis is def2-SVP on H to F, and def2-TZVP on heavier atoms without the main groups' f functions, with diffuse functions on N, chalcogens and halogens. Every structure, vibration and energy here is from DFT or beyond. ", "energies": "Final energies are single points by PySCF, in the def2-TZVPD basis with density fitting, in SMD's continuum of water at 25 °C, with SMD18's radii for Br and I and at least 2 Å for each metal. Elements past Kr have def2's scalar-relativistic core potentials, and there is no other relativity, no spin–orbit coupling and no counterpoise correction. The second continuum is C-PCM, with 1.2 times the van der Waals radii (1.32 Å for H, and at least 2.4 Å for metals) and no surface tensions. The values in a vacuum are on the same structures. There most ions with two or more negative charges don't bind their last electrons, which only the basis holds in. CCSD(T) is a composite estimate of its basis limit in a vacuum, with ωB97M-V's solvation energy added: Hartree–Fock in quadruple zeta, MP2's correlation extrapolated from triple and quadruple zeta (both by PySCF), and Psi4's DLPNO-CCSD(T) less its local MP2 in triple zeta, with its normal cut-offs, but for a tight one on pairs and looser ones on triples. The bases are jun-cc-pV(n+d)Z for H, B to F and Al to Cl, cc-pwCVnZ for the d block, and aug-cc-pwCVnZ less its highest diffuse shell for the heavier p block, with core potentials from Cu on. The d block's outer cores and the heavier p block's d shells are correlated, and other cores are frozen. On 14 small reactions of ours, the local approximation was 0.014 eV (0.6% of their mean size) from canonical CCSD(T) on average, and at most 0.04 eV (3%), and bound every complex a little too weakly.", "charges_and_bond_orders": "Charges, Wiberg's bond orders (both in intrinsic atomic orbitals) and frontier levels are ωB97M-V's in SMD. Atoms are numbered by their lines in that point's own structure, and angles are in degrees.", "free_energies": "A free energy adds to each method's energy the zero-point and thermal terms of a rigid rotor and harmonic oscillator, with Grimme's free-rotor entropy for soft modes, at 1 mol/L. Each state is the lowest arrangement that was found for it, with no symmetry number or entropy of conformers, so values are for one bond. Changes of conformer and of hydrogen bonds, the moves of protons away from an intermediate's centre or within the reactants' and products' complexes, and a metal's uptake of water are all taken to be fast.", "barriers_and_rates": "The barrier is the largest rise in free energy along the path, from the separate reactants, their complex, or any intermediate that is reached before that rise's top. B3LYP-D4, with estimated thermal terms, judges which minima off the path are so reached. But where such a minimum seemed deep enough to raise the barrier, and its way in lay within about 30 kJ/mol of that top, ωB97M-V at 25 °C settles it for all methods. Every method's barrier is along the path that is lowest by ωB97M-V, which needn't be its own lowest. Rates are Eyring's, with no tunnelling or recrossing. The continuum is that of pure water at 25 °C at every temperature, which is a rough stand-in for a hot or concentrated bath, and its own entropy is counted in the energy. Bringing molecules together costs a gas's entropy here, so a barrier from the separate reactants probably grows too fast with temperature, by roughly 15 kJ/mol in 100 K, and these rates give no reliable activation energy."}, "known_errors": "These calculations missed their check against measurements, in every method. On 31 measured rates of molecules in water, ωB97M-V's barriers are 13 kJ/mol (17%) off on average, which is over a hundredfold in rate. It orders 49 of 53 clearly different pairs of molecules' rates rightly, but its differences are about as far off as the measured ones are large. Against 19 etch rates of Si, Ge and their compounds, each taken as one site's barrier, it's 27 kJ/mol (30%) off, and orders only 16 of 21 clear pairs rightly, so it doesn't predict selectivities. Its 22 activation energies are 30 kJ/mol (51%) too low on average. No molecule tested an oxidation, fluoride's attack on Si, or any bond of Si or Ge but Si–O, and nothing tested HfO₂, ZrO₂, a low-k film or any III–V compound but AlN. In our own tests, three new searches in place of the one, with an earlier and less thorough way of following them up, moved 102 barriers by 4 kJ/mol (6%) on average, 13 of them by over 10, and by at most 26. Converging and vibrating the structures again in a triple-zeta basis on every atom moved 21 smaller cases' barriers by 1.2 kJ/mol (1.4%) on average, and by at most 4. The forces leave out the grid's response. Adding it, on a finer grid, moved 34 structures' free energies by 0.3 kJ/mol on average (0.4% of a typical barrier), and by at most 3.", "separate_reactants": {"about": "The zero of every level is the cluster alone at 1 mol/L, and the etchant together with its waters at 55.3 mol/L, each in the continuum.", "cluster": {"centre": "Si2", "centre's_charge": 1.86, "centre's_neighbours": [{"atoms": "Si2–C1", "group": "CH₃, which leaves", "length_ang": 1.842, "bond_order": 0.79, "charge": -0.95}, {"atoms": "Si2–O3", "group": "OH", "length_ang": 1.65, "bond_order": 0.74, "charge": -0.92, "hydrogen_bonds_accepted": 0, "angle_from_the_leaving_atom": 114}, {"atoms": "Si2–O4", "group": "OH", "length_ang": 1.65, "bond_order": 0.74, "charge": -0.92, "hydrogen_bonds_accepted": 0, "angle_from_the_leaving_atom": 114}, {"atoms": "Si2–O5", "group": "OH", "length_ang": 1.651, "bond_order": 0.75, "charge": -0.92, "hydrogen_bonds_accepted": 0, "angle_from_the_leaving_atom": 106}], "highest_filled_eV": -11.13, "lowest_empty_eV": 0.699}, "etchant_with_its_waters": {"molecules": "H₂O", "highest_filled_eV": -11.678}}, "mechanism": "direct: no adduct of the new group was found to lie on the path", "lowest_path_found": [{"point": "the reactants' complex", "molecules": "SiCH₆O₃ + H₂O", "free_energy_at_25_C_kJ_per_mol": {"ωB97M-V": 9.1, "PBE0-D3(BJ)": 6.7, "r²SCAN-D4": 6.3, "LC-ωPBE-D3(BJ)": 10.2, "CCSD(T)": 9.7, "ωB97M-V in C-PCM": 7.8}, "energy_without_thermal_terms_by_ωB97M-V_kJ_per_mol": -17.7, "centre": "Si2", "centre's_charge": 1.85, "centre's_neighbours": [{"atoms": "Si2–C5", "group": "CH₃, which leaves", "length_ang": 1.845, "bond_order": 0.79, "charge": -0.95}, {"atoms": "Si2–O1", "group": "OH", "length_ang": 1.655, "bond_order": 0.74, "charge": -0.92, "hydrogen_bonds_accepted": 0, "angle_from_the_leaving_atom": 106}, {"atoms": "Si2–O3", "group": "OH", "length_ang": 1.654, "bond_order": 0.73, "charge": -0.92, "hydrogen_bonds_accepted": 0, "angle_from_the_leaving_atom": 113}, {"atoms": "Si2–O4", "group": "OH", "length_ang": 1.639, "bond_order": 0.77, "charge": -0.94, "hydrogen_bonds_accepted": 0, "angle_from_the_leaving_atom": 114}]}, {"point": "saddle 1", "what": "Between the two ends of its descents, Si2–O6 forms, Si2–C5 breaks and H13 moves from O6 to C5.", "unstable_mode_per_cm": "1317i", "that_mode_mostly_changes": ["C5–H13", "O6–H13"], "free_energy_at_25_C_kJ_per_mol": {"ωB97M-V": 210.5, "PBE0-D3(BJ)": 202.5, "r²SCAN-D4": 192.4, "LC-ωPBE-D3(BJ)": 210.3, "CCSD(T)": 219.8, "ωB97M-V in C-PCM": 211.0}, "energy_without_thermal_terms_by_ωB97M-V_kJ_per_mol": 180.1, "centre": "Si2", "centre's_charge": 1.89, "centre's_neighbours": [{"atoms": "Si2–C5", "group": "CH₄, which leaves", "length_ang": 2.103, "bond_order": 0.39, "charge": -0.9}, {"atoms": "Si2–O1", "group": "OH", "length_ang": 1.693, "bond_order": 0.66, "charge": -0.94, "hydrogen_bonds_accepted": 0, "angle_from_the_leaving_atom": 90}, {"atoms": "Si2–O3", "group": "OH", "length_ang": 1.66, "bond_order": 0.74, "charge": -0.91, "hydrogen_bonds_accepted": 0, "angle_from_the_leaving_atom": 114}, {"atoms": "Si2–O4", "group": "OH", "length_ang": 1.661, "bond_order": 0.74, "charge": -0.91, "hydrogen_bonds_accepted": 0, "angle_from_the_leaving_atom": 118}, {"atoms": "Si2–O6", "group": "OH", "length_ang": 1.876, "bond_order": 0.42, "charge": -0.86, "hydrogen_bonds_accepted": 1, "angle_from_the_leaving_atom": 80}], "other_changing_bonds": [{"atoms": "C5–H13", "length_ang": 1.316, "bond_order": 0.44}, {"atoms": "O6–H13", "length_ang": 1.315, "bond_order": 0.3}]}, {"point": "the products' complex", "molecules": "SiH₄O₄ + CH₄", "free_energy_at_25_C_kJ_per_mol": {"ωB97M-V": -76.8, "PBE0-D3(BJ)": -72.0, "r²SCAN-D4": -81.9, "LC-ωPBE-D3(BJ)": -72.3, "CCSD(T)": -77.3, "ωB97M-V in C-PCM": -80.8}, "energy_without_thermal_terms_by_ωB97M-V_kJ_per_mol": -98.6, "centre": "Si2", "centre's_charge": 1.96, "centre's_neighbours": [{"atoms": "Si2–C5", "group": "CH₄, which leaves", "length_ang": 3.907, "bond_order": 0, "charge": -0.68}, {"atoms": "Si2–O1", "group": "OH", "length_ang": 1.635, "bond_order": 0.75, "charge": -0.92, "hydrogen_bonds_accepted": 0}, {"atoms": "Si2–O3", "group": "OH", "length_ang": 1.636, "bond_order": 0.75, "charge": -0.92, "hydrogen_bonds_accepted": 0}, {"atoms": "Si2–O4", "group": "OH", "length_ang": 1.635, "bond_order": 0.75, "charge": -0.91, "hydrogen_bonds_accepted": 0}, {"atoms": "Si2–O6", "group": "OH", "length_ang": 1.635, "bond_order": 0.75, "charge": -0.92, "hydrogen_bonds_accepted": 0}]}], "barrier": {"at_25_C_kJ_per_mol": {"ωB97M-V": 210.5, "PBE0-D3(BJ)": 202.5, "r²SCAN-D4": 192.4, "LC-ωPBE-D3(BJ)": 210.3, "CCSD(T)": 219.8, "ωB97M-V in C-PCM": 211.0}, "range_over_the_methods_kJ_per_mol": 27.4, "that_range_as_percent_of_ωB97M-V's_barrier": 13, "by_ωB97M-V_it_runs": "from the separate reactants to saddle 1", "its_parts_by_ωB97M-V_kJ_per_mol": {"energy_in_a_vacuum": 158.5, "the_continuum": 21.6, "zero_point_energy": 2.1, "thermal_enthalpy": -5.4, "minus_T_times_entropy": 33.6}, "the_same_rise_by_the_structures'_B3LYP-D4_kJ_per_mol": 227.7}, "rates": [{"celsius": 25, "barrier_by_ωB97M-V_kJ_per_mol": 210.5, "log10_of_the_rate_per_second_in_pure_water": {"ωB97M-V": -24.1, "PBE0-D3(BJ)": -22.7, "r²SCAN-D4": -20.9, "LC-ωPBE-D3(BJ)": -24.0, "CCSD(T)": -25.7, "ωB97M-V in C-PCM": -24.2}}, {"celsius": 80, "barrier_by_ωB97M-V_kJ_per_mol": 216.7, "log10_of_the_rate_per_second_in_pure_water": {"ωB97M-V": -19.2, "PBE0-D3(BJ)": -18.0, "r²SCAN-D4": -16.5, "LC-ωPBE-D3(BJ)": -19.2, "CCSD(T)": -20.6, "ωB97M-V in C-PCM": -19.3}}, {"celsius": 160, "barrier_by_ωB97M-V_kJ_per_mol": 225.7, "log10_of_the_rate_per_second_in_pure_water": {"ωB97M-V": -14.3, "PBE0-D3(BJ)": -13.3, "r²SCAN-D4": -12.1, "LC-ωPBE-D3(BJ)": -14.2, "CCSD(T)": -15.4, "ωB97M-V in C-PCM": -14.3}}], "another_path": {"mechanism": "dissociative: the bond breaks before the new group binds", "points": ["the reactants' complex", {"point": "saddle 2", "what": "Between the two ends of its descents, Si2–C5 breaks, H9 moves from O4 to O6 and H14 moves from O6 to C5.", "unstable_mode_per_cm": "1115i", "that_mode_mostly_changes": ["O6–H14", "C5–H14"], "free_energy_at_25_C_kJ_per_mol": {"ωB97M-V": 228.0, "PBE0-D3(BJ)": 214.7, "r²SCAN-D4": 203.3, "LC-ωPBE-D3(BJ)": 227.5, "CCSD(T)": 238.7, "ωB97M-V in C-PCM": 236.5}, "energy_without_thermal_terms_by_ωB97M-V_kJ_per_mol": 205.1, "centre": "Si2", "centre's_charge": 1.86, "centre's_neighbours": [{"atoms": "Si2–C5", "group": "CH₄, which leaves", "length_ang": 2.039, "bond_order": 0.43, "charge": -0.93}, {"atoms": "Si2–O1", "group": "OH", "length_ang": 1.644, "bond_order": 0.73, "charge": -0.92, "hydrogen_bonds_accepted": 0, "angle_from_the_leaving_atom": 104}, {"atoms": "Si2–O3", "group": "OH", "length_ang": 1.641, "bond_order": 0.74, "charge": -0.91, "hydrogen_bonds_accepted": 0, "angle_from_the_leaving_atom": 100}, {"atoms": "Si2–O4", "group": "O", "length_ang": 1.568, "bond_order": 1.09, "charge": -1.13, "hydrogen_bonds_accepted": 1, "angle_from_the_leaving_atom": 112}], "other_changing_bonds": [{"atoms": "C5–H14", "length_ang": 1.301, "bond_order": 0.49}, {"atoms": "O6–H14", "length_ang": 1.388, "bond_order": 0.28}]}, {"point": "intermediate 1", "what": "an intermediate with the bond broken and nothing in its place", "molecules": "SiH₂O₃ + CH₄ + H₂O", "free_energy_at_25_C_kJ_per_mol": {"ωB97M-V": 137.2, "PBE0-D3(BJ)": 138.4, "r²SCAN-D4": 127.9, "LC-ωPBE-D3(BJ)": 147.6, "CCSD(T)": 140.0, "ωB97M-V in C-PCM": 138.7}, "energy_without_thermal_terms_by_ωB97M-V_kJ_per_mol": 121.9, "centre": "Si2", "centre's_charge": 1.9, "centre's_neighbours": [{"atoms": "Si2–C5", "group": "CH₄, which leaves", "length_ang": 3.226, "bond_order": 0, "charge": -0.68}, {"atoms": "Si2–O1", "group": "OH", "length_ang": 1.61, "bond_order": 0.82, "charge": -0.88, "hydrogen_bonds_accepted": 0, "angle_from_the_leaving_atom": 92}, {"atoms": "Si2–O3", "group": "OH", "length_ang": 1.589, "bond_order": 0.88, "charge": -0.91, "hydrogen_bonds_accepted": 0, "angle_from_the_leaving_atom": 84}, {"atoms": "Si2–O4", "group": "O", "length_ang": 1.528, "bond_order": 1.33, "charge": -1.09, "hydrogen_bonds_accepted": 0, "angle_from_the_leaving_atom": 96}]}, {"point": "saddle 3", "what": "Between the two ends of its descents, Si2–O6 forms.", "unstable_mode_per_cm": "66i", "that_mode_mostly_changes": ["Si2–O6"], "free_energy_at_25_C_kJ_per_mol": {"ωB97M-V": 150.7, "PBE0-D3(BJ)": 154.3, "r²SCAN-D4": 143.0, "LC-ωPBE-D3(BJ)": 162.0, "CCSD(T)": 153.8, "ωB97M-V in C-PCM": 150.7}, "energy_without_thermal_terms_by_ωB97M-V_kJ_per_mol": 135.7, "centre": "Si2", "centre's_charge": 1.92, "centre's_neighbours": [{"atoms": "Si2–C5", "group": "CH₄, which leaves", "length_ang": 3.166, "bond_order": 0, "charge": -0.69}, {"atoms": "Si2–O1", "group": "OH", "length_ang": 1.601, "bond_order": 0.85, "charge": -0.87, "hydrogen_bonds_accepted": 0, "angle_from_the_leaving_atom": 87}, {"atoms": "Si2–O3", "group": "O", "length_ang": 1.528, "bond_order": 1.3, "charge": -1.06, "hydrogen_bonds_accepted": 1, "angle_from_the_leaving_atom": 95}, {"atoms": "Si2–O4", "group": "OH", "length_ang": 1.601, "bond_order": 0.85, "charge": -0.87, "hydrogen_bonds_accepted": 0, "angle_from_the_leaving_atom": 90}, {"atoms": "Si2–O6", "group": "OH₂", "length_ang": 3.266, "bond_order": 0, "charge": -0.83, "hydrogen_bonds_accepted": 0, "angle_from_the_leaving_atom": 156}]}, "the products' complex"], "barrier_at_25_C_kJ_per_mol": {"ωB97M-V": 228.0, "PBE0-D3(BJ)": 214.7, "r²SCAN-D4": 203.3, "LC-ωPBE-D3(BJ)": 227.5, "CCSD(T)": 238.7, "ωB97M-V in C-PCM": 236.5}}, "net_reaction": {"about": "That bond's reaction with the neutral reagent, between separate molecules in the continuum with no explicit water, each at 1 mol/L but for water, which is pure. Against eight measured equilibria, ωB97M-V's net reactions are 28 kJ/mol (109%) too favourable for the four in which HF replaces a borate's OH, and 6 (47%) off on average for the rest.", "smiles": "C[Si](O)(O)O + O >> C + O[Si](O)(O)O", "free_energy_at_25_C_kJ_per_mol": {"ωB97M-V": -99.2, "PBE0-D3(BJ)": -93.7, "r²SCAN-D4": -103.7, "LC-ωPBE-D3(BJ)": -94.5, "CCSD(T)": -100.1, "ωB97M-V in C-PCM": -107.6}, "energy_without_thermal_terms_by_ωB97M-V_kJ_per_mol": -90.0}, "other_saddles_or_held_points": {"about": "These are the structures' own B3LYP-D4 energies, with no thermal terms, above the reactants' complex. None is on the paths above.", "list": [{"between": ["the reactants' complex", "a side reaction's product"], "is_a_saddle": true, "energy_kJ_per_mol": 150.1, "changing_bonds_ang": ["Si–O 2.00", "O–H 1.11", "O–H 1.36"]}]}, "starts_in_the_search": 9730, "series": ["Si–CH₃, with OH or F on the centre, in which what changes is the number of F groups on the centre", "Si–CH₃, with OH or OSiH₃ on the centre, in which what changes is the number of OSiH₃ groups on the centre", "Si–CH₃, with OH or CH₃ on the centre, in which what changes is the number of CH₃ groups on the centre", "Si(OH)₃ bound to an organic group, in which what changes is the group that leaves", "Si(OH)₃ bound to a bridging C, in which what changes is the group that leaves", "Si(OH)₃–CH₃ with each etchant"], "structures_ang": {"the separate cluster": ["C -1.303 -0.130 0.599", "Si 0.368 -0.042 -0.171", "O 1.531 -0.867 0.659", "O 0.465 -0.794 -1.636", "O 0.737 1.563 -0.290", "H -1.301 0.343 1.595", "H -1.620 -1.178 0.714", "H -2.048 0.391 -0.025", "H 1.711 -0.606 1.575", "H -0.128 -0.497 -2.342", "H 1.587 1.818 -0.679"], "the reactants' complex": ["O 0.971 1.312 0.903", "Si -0.293 0.858 -0.064", "O -1.324 2.127 -0.314", "O -1.278 -0.215 0.689", "C 0.469 0.214 -1.615", "O -0.177 -2.601 1.384", "H 0.774 1.666 1.784", "H -0.964 2.927 -0.724", "H -0.884 -1.086 0.949", "H 1.094 0.984 -2.097", "H -0.309 -0.098 -2.330", "H 1.108 -0.657 -1.399", "H 0.408 -2.923 0.679", "H 0.405 -2.508 2.156"], "saddle 1": ["O 0.230 1.829 -0.516", "Si 0.298 0.137 -0.516", "O -0.607 -0.071 -1.891", "O 1.955 0.073 -0.420", "C -0.810 0.082 1.271", "O 0.265 -1.715 -0.216", "H -0.637 2.219 -0.696", "H -0.773 -0.995 -2.131", "H 2.387 0.940 -0.467", "H -1.175 -0.724 1.943", "H -0.181 0.733 1.891", "H -1.712 0.600 0.919", "H -0.340 -1.017 0.721", "H 1.100 -2.089 0.110"], "the products' complex": ["O -0.351 0.366 -1.683", "Si 0.136 -1.012 -0.951", "O 0.079 -2.322 -1.930", "O -0.833 -1.491 0.276", "C -0.239 1.825 1.709", "O 1.647 -0.612 -0.475", "H -1.241 0.398 -2.065", "H 0.564 -2.298 -2.768", "H -0.968 -0.888 1.022", "H 0.349 2.304 0.913", "H 0.291 0.929 2.066", "H -1.222 1.533 1.311", "H -0.375 2.527 2.544", "H 2.163 -1.259 0.029"], "saddle 2": ["O -0.678 -1.944 0.389", "Si 0.064 -0.554 0.856", "O 1.400 -1.122 1.621", "O -0.802 0.551 1.555", "C 0.921 0.132 -0.862", "O -1.289 1.627 -0.683", "H -1.611 -1.891 0.133", "H 1.957 -0.485 2.093", "H -1.361 1.382 0.302", "H 1.250 -0.904 -1.044", "H 1.753 0.761 -0.519", "H 0.699 0.436 -1.907", "H -2.076 1.268 -1.126", "H -0.227 0.741 -0.807"], "intermediate 1": ["O -1.340 0.362 2.255", "Si -0.223 0.861 1.208", "O -0.978 1.127 -0.164", "O 1.253 1.091 1.534", "C 0.181 -2.118 0.037", "O 0.249 1.836 -2.336", "H -1.077 0.162 3.169", "H 0.803 2.625 -2.214", "H 0.862 1.149 -2.646", "H 0.561 -1.837 1.032", "H 0.456 -3.167 -0.149", "H 0.637 -1.482 -0.735", "H -0.913 -2.018 0.006", "H -0.471 1.409 -0.996"], "saddle 3": ["O 1.669 0.563 -0.310", "Si 0.368 -0.366 -0.232", "O -0.189 -1.078 1.000", "O -0.176 -0.463 -1.735", "C -1.280 2.300 0.217", "O 1.579 -3.285 0.590", "H 2.171 0.766 0.498", "H -0.967 -0.991 -1.935", "H 0.873 -2.702 0.934", "H -0.782 2.479 -0.746", "H -1.863 1.367 0.179", "H -1.974 3.129 0.421", "H -0.536 2.253 1.026", "H 1.106 -3.971 0.093"]}, "run_times": ["search by a learned potential (OrbMol-v2) plus a model of solvation, 2 runs (11 to 14 atoms): 84 to 806 s each on 16 vCPUs (AMD EPYC, Intel Xeon).", "convergence of saddles, with the descents to their ends, by B3LYP-D4 in C-PCM water, in PySCF, 4 runs (14 atoms): 211 to 598 s each on 4 vCPUs (AMD EPYC, Intel Xeon).", "relaxation of the lowest candidates by B3LYP-D4 in C-PCM water, in PySCF, 7 runs (3 to 14 atoms): 17 to 342 s each on 4 vCPUs (AMD EPYC).", "vibrations by B3LYP-D4 in C-PCM water, in PySCF, 10 runs (3 to 14 atoms): 7 to 316 s each on 4 vCPUs (AMD EPYC).", "search by a learned potential (OrbMol-v2) plus a model of solvation, 3 runs (3 to 9 atoms): 10 to 208 s each on 4 vCPUs (AMD EPYC).", "def2-TZVPD single points in PySCF, in four functionals in SMD water, and in ωB97M-V also in C-PCM and a vacuum, 10 runs (3 to 14 atoms): 18 to 303 s each on 4 vCPUs (AMD EPYC, Intel Xeon)."]}